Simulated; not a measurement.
{"formula": "Sr3Pd16O32", "space_group": "P-1", "property": "band gap", "method": {"name": "HSE06, without phonons or spin–orbit coupling", "program": "dft", "known_error": "In our one test on a magnet of a 4d or 5d metal HSE06's gap was about 2 eV wider than the measured one, and in 44 magnetic insulators of 3d metals it missed by 0.7 eV on average."}, "notes": ["Whether the gap is direct is left open, since the calculated cell is nearly 4 copies of a smaller one, whose bands it folds together.", "The remaining notes are on the crystal's structure and ground state.", "Without a U, r²SCAN can turn an insulating oxide or halide with moments into a metal.", "r²SCAN can give a metal moments that are too large, or that the real one lacks, and can choose the wrong order."], "caution": "Some of these results are doubtful; see the notes after them.", "values": {"band_gap_eV": 0.17, "gap_type": null, "least_direct_gap_eV": null, "sizes_of_the_largest_moments_within_atomic_spheres_μB": {"Pd": 0.43, "O": 0.11}}, "structure": {"cell": {"a": 8.293, "b": 8.586, "c": 9.901, "alpha": 68.08, "beta": 70.86, "gamma": 75.63}, "sites": [["Sr", "1a", 0, 0, 0], ["Sr", "2i", 0.3148, 0.3088, 0.6862], ["Pd", "2i", 0.0564, 0.7739, 0.759], ["Pd", "2i", 0.1223, 0.7991, 0.3834], ["Pd", "2i", 0.1277, 0.4541, 0.3652], ["Pd", "2i", 0.1888, 0.4712, 0.9945], ["Pd", "2i", 0.3105, 0.0257, 0.5095], ["Pd", "2i", 0.376, 0.05, 0.1305], ["Pd", "2i", 0.3735, 0.7035, 0.1169], ["Pd", "2i", 0.4356, 0.7187, 0.7446], ["O", "2i", 0.0123, 0.3308, 0.0074], ["O", "2i", 0.1211, 0.0302, 0.219], ["O", "2i", 0.1146, 0.7088, 0.2215], ["O", "2i", 0.1267, 0.3555, 0.2157], ["O", "2i", 0.1298, 0.5476, 0.5246], ["O", "2i", 0.1338, 0.8845, 0.5375], ["O", "2i", 0.1342, 0.2236, 0.5288], ["O", "2i", 0.2299, 0.9108, 0.749], ["O", "2i", 0.2516, 0.5731, 0.7664], ["O", "2i", 0.3719, 0.2785, 0.967], ["O", "2i", 0.3613, 0.6107, 0.9671], ["O", "2i", 0.3595, 0.9529, 0.9752], ["O", "2i", 0.3845, 0.8038, 0.2699], ["O", "2i", 0.381, 0.4747, 0.2782], ["O", "2i", 0.4096, 0.1198, 0.2855], ["O", "2i", 0.493, 0.1713, 0.4859]], "relaxed_in": "r²SCAN", "starting_structure": "a guess, made by putting other elements into another crystal's structure, and relaxing or resizing it with learned potentials"}, "ground_state": {"method": "r²SCAN", "program": "dft", "energy_above_hull_meV_per_atom": 15, "band_gap_eV": 0.0, "magnetic_order": "ferromagnetic", "kind_of_order_is_decided_in_this_method": false}, "notes_on_the_results": {"notes": ["HSE06 can hold up moments and open a false gap in a compound of a 4d or 5d metal that is really a metal, as many ruthenates and molybdates are.", "The remaining notes are on the crystal's structure and ground state.", "The magnetic order is undecided, since the lowest states are too close to rank with confidence."]}, "run_times": {"this_property": ["HSE06 single point with band energies, 6 runs (51 atoms, 12 k-points, spin-polarised): from 3.8 min (bands at 7 k-points) to 8.3 min (bands at 18 k-points) on 32 vCPUs (Intel Xeon), summing to 33 min.", "PBEsol+U single point, 6 runs (51 atoms, 8 k-points, spin-polarised): 17 to 35 s each on 16 vCPUs (Intel Xeon), summing to 2.6 min.", "PBEsol+U search for the lowest filling of the orbitals (51 atoms, 8 k-points, spin-polarised, light settings): 4.0 min on 16 vCPUs (Intel Xeon).", "Together these used 19 vCPU-hours."]}}